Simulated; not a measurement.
{"formula": "Al2GeO4", "space_group": "Ama2", "property": "electronic permittivity and Born charges", "method": {"name": "HSE06 perturbation theory, with the ions held, on the structure from r²SCAN", "program": "dft", "known_error": "In our tests of HSE06 on 19 crystals without moments, the electronic permittivity was typically 2% from the measured one, and at worst 35% too low."}, "notes": ["Those differ slightly, which adds to the error of any difference between the runs, and can by itself fail a check.", "The indices and the reflectance, at normal incidence, hold well below the gap and above the vibrations, and the polarisability is by Clausius and Mossotti's relation. A single permittivity is a mean over directions, and the single index and the reflectance follow from the mean electronic permittivity. The principal indices are listed lowest first, and the birefringence is their spread.", "Tensors have x along a and y in the plane of a and b, and a Born tensor is that of the atom at its site's listed position, with a row for each direction of the field. An element's sites are numbered in the structure's order.", "The structure's stability wasn't tested in HSE06.", "The remaining notes are on the crystal's structure and ground state.", "The gap in r²SCAN is typically 20 to 30% too narrow, by our tests."], "caution": "Some of these results are doubtful; see the notes after them.", "structure": {"cell": {"a": 8.102, "b": 9.571, "c": 4.963}, "sites": [["Al", "8c", 0.0522, 0.1677, 0], ["Ge", "4b", 0.25, 0.0825, 0.4914], ["O", "4a", 0, 0, 0.0708], ["O", "4b", 0.25, 0.1882, 0.1622], ["O", "8c", 0.0763, 0.2042, 0.6511]], "relaxed_in": "r²SCAN", "starting_structure": "a guess, made by putting other elements into another crystal's structure, and relaxing or resizing it with learned potentials"}, "values": {"electronic_permittivity": 3.03, "refractive_index": 1.74, "principal_refractive_indices": [1.684, 1.75, 1.791], "birefringence": 0.108, "reflectance_below_the_gap": 0.073, "electronic_polarisability_Å3_per_formula_unit": 9.28, "electronic_permittivity_tensor": [[3.06, 0, 0], [0, 2.83, 0], [0, 0, 3.21]], "born_charges_e": [{"site": "Al", "mean": 2.74, "tensor": [[2.67, -0.12, -0.25], [-0.13, 2.7, 0.08], [0.2, -0.04, 2.85]]}, {"site": "Ge", "mean": 2.44, "tensor": [[2.64, 0, 0], [0, 2.13, 0.23], [0, 0.12, 2.55]]}, {"site": "O1", "mean": -1.94, "tensor": [[-1.7, -0.42, 0], [-0.55, -2.36, 0], [0, 0, -1.77]]}, {"site": "O2", "mean": -1.99, "tensor": [[-2.05, 0, 0], [0, -1.42, 0.4], [0, 0.69, -2.52]]}, {"site": "O3", "mean": -1.99, "tensor": [[-2.11, 1.06, 0.31], [0.75, -1.88, 0.03], [0.39, -0.22, -1.99]]}]}, "ground_state": {"method": "r²SCAN", "program": "dft", "energy_above_hull_meV_per_atom": 139, "magnetic_order": "none"}, "notes_on_the_results": {"notes": ["The field's k-mesh was a little too coarse. So HSE06's response is corrected by two thirds of the change that r²SCAN shows from that mesh to a converged one, since HSE06's electronic permittivity changed by about that share in our tests. Uncorrected, the mean electronic permittivity is 3.03."]}, "run_times": {"this_property": ["HSE06 single point (14 atoms, 18 k-points): 14 s on 16 vCPUs (AMD EPYC).", "HSE06 DFPT permittivity and Born charges with their ground state (14 atoms, 18 k-points): 4.9 min on 16 vCPUs (AMD EPYC).", "r²SCAN DFPT permittivity and Born charges with their ground state (14 atoms, 18 k-points): 53 s on 4 vCPUs (AMD EPYC).", "r²SCAN DFPT permittivity and Born charges with their ground state (14 atoms, 48 k-points, further k-points of its own for the field's response): 10 s on 16 vCPUs (AMD EPYC).", "Together these used 88 vCPU-minutes."]}}